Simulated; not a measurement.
{"formula": "C6H14N8NiO2", "space_group": "P2_1/c", "property": "orbital make-up of the electronic states", "method": {"name": "r²SCAN+rVV10, with Löwdin's projections of the states", "program": "our DFT code", "known_error": "In our tests on 61 crystals, our DFT code and VASP agreed within 0.05 eV on a centre and 1 point on a share nine times in ten, but another choice of orbitals often changes a share by 10 to 60% of itself, and typically moves a centre by 0.1 eV, or by 0.3 for an early metal's d and 0.7 for a metal's p."}, "notes": ["Our DFT code projects the states on free atoms' orbitals, made orthogonal by Löwdin's method, and our own script averages over energy, so counts and shares are approximate.", "A shell's centre is the mean energy of the middle 80% of its filled states, over all its element's atoms, and its marks are the means around their 10% and 90% points. Its count includes its share of the bonds, so a formally empty shell has one too.", "What a shell has below the lowest energy that is counted, as in the 2s bands of N, O and F, is left out, so its count can be short.", "Energies are from the valence-band top, and states are counted down to −12 eV. A shell may have gaps between its marks, so its centre is a mean and needn't be a level. Weight in a distant band can pull a mark far out, and the centre too.", "The shares of the highest filled and the lowest empty state are means over any states that are degenerate with them. Those within 0.3 eV can differ, since a flatter band nearby can outweigh that state.", "The rest of the states lies in shells that aren't named, such as most elements' outer s, or in no orbital, as between the atoms. Most metals' empty p shells aren't projected on, so their neighbours' counts and shares take in part of that weight."], "caution": "The crystal's structure or ground state is in some doubt; see the notes after the results.", "values": {"filled_shells": {"Ni 3d": {"electrons_per_atom": 8.5, "centre_eV": -1.43, "lower_mark_eV": -4.4, "upper_mark_eV": -0.2}, "C 2p": {"electrons_per_atom": 2.7, "centre_eV": -6.26, "lower_mark_eV": -9.3, "upper_mark_eV": -4.4}, "O 2p": {"electrons_per_atom": 4.4, "centre_eV": -4.2, "lower_mark_eV": -8.9, "upper_mark_eV": -1.2}, "N 2p": {"electrons_per_atom": 3.3, "centre_eV": -5.56, "lower_mark_eV": -9.8, "upper_mark_eV": -1.5}, "H 1s": {"electrons_per_atom": 0.6, "centre_eV": -6.28, "lower_mark_eV": -9.8, "upper_mark_eV": -3.7}}, "shares_within_0.3_eV_of_the_valence_band_top_percent": {"Ni 3d": 57, "N 2p": 35, "C 2p": 3, "H 1s": 3, "O 2p": 1, "the rest": 1}, "shares_within_0.3_eV_of_the_conduction_band_bottom_percent": {"N 2p": 59, "O 2p": 24, "C 2p": 9, "H 1s": 2, "the rest": 5}, "shares_of_the_highest_filled_state_percent": {"Ni 3d": 53, "N 2p": 38, "C 2p": 3, "H 1s": 3, "O 2p": 2, "the rest": 1}, "shares_of_the_lowest_empty_state_percent": {"N 2p": 57, "O 2p": 24, "C 2p": 10, "H 1s": 3, "the rest": 6}}, "structure": {"cell": {"a": 5.458, "b": 6.601, "c": 14.789, "beta": 97.27}, "sites": [["Ni", "2a", 0, 0, 0], ["C", "4e", 0.1912, 0.0503, 0.7929], ["C", "4e", 0.327, 0.1213, 0.3592], ["C", "4e", 0.4236, 0.5772, 0.6029], ["O", "4e", 0.1464, 0.1266, 0.5666], ["N", "4e", 0.1986, 0.1907, 0.0658], ["N", "4e", 0.2409, 0.672, 0.5534], ["N", "4e", 0.3679, 0.1619, 0.8563], ["N", "4e", 0.4026, 0.1312, 0.1134], ["H", "4e", 0.0059, 0.0984, 0.8037], ["H", "4e", 0.1323, 0.0939, 0.3643], ["H", "4e", 0.2196, 0.0836, 0.7224], ["H", "4e", 0.2109, 0.6114, 0.3056], ["H", "4e", 0.2443, 0.6753, 0.0464], ["H", "4e", 0.377, 0.0485, 0.2975], ["H", "4e", 0.4348, 0.0521, 0.4179]], "relaxed_in": "r²SCAN+rVV10", "starting_structure": "a measured one from the Crystallography Open Database"}, "ground_state": {"method": "r²SCAN+rVV10", "program": "our DFT code", "energy_above_hull_meV_per_atom": 271, "magnetic_order": "none"}, "notes_on_the_results": {"notes": ["The remaining notes are on the crystal's structure and ground state.", "Its volume ends 5% smaller than in the measured structure from which it began. The calculation leaves out thermal and zero-point expansion.", "In our tests on crystals of molecules, so narrow a gap in r²SCAN+rVV10 was typically 40 to 50% narrower than HSE06's."]}, "run_times": {"this_property": ["Our DFT code, r²SCAN+rVV10 single point with density of states (62 atoms, 60 k-points, 360-point k-mesh for the density of states): 2.4 min on 16 vCPUs (Intel Xeon)."]}}